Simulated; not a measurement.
{"formula": "SrMgRh", "space_group": "I4/mmm", "property": "electric field gradients and quadrupole couplings", "method": {"name": "r²SCAN", "program": "dft", "known_error": "In our tests on 74 crystals, 83 quadrupole couplings of various elements lay typically 10% from the measured ones, and within 25% four times in five, though small ones can be far off."}, "notes": ["The gradients are for atoms at rest. Vzz is the tensor's principal value of largest size. A coupling is the size of eQVzz/h, for the isotope's tabulated quadrupole moment Q (Stone, IAEA, INDC(NDS)-0833, 2021)."], "caution": "Some of these results are doubtful; see the notes after them.", "values": {"sites": {"Sr": {"Vzz_1e21_V_per_m2": 0.61, "asymmetry": 0.0, "isotope": "87Sr", "quadrupole_coupling_size_MHz": 4.47, "highest_NQR_line_MHz": 0.745}, "Mg": {"Vzz_1e21_V_per_m2": 2.34, "asymmetry": 0.79, "Vzz_axis": "at right angles to c", "isotope": "25Mg", "quadrupole_coupling_size_MHz": 11.3, "highest_NQR_line_MHz": 3.08}, "Rh": {"Vzz_1e21_V_per_m2": -5.26, "asymmetry": 0.0}}}, "structure": {"cell": {"a": 4.25, "c": 16.15}, "sites": [["Sr", "4e", 0, 0, 0.1717], ["Mg", "4c", 0, 0.5, 0], ["Rh", "4e", 0, 0, 0.4001]], "relaxed_in": "r²SCAN", "starting_structure": "a calculated one from the Alexandria database"}, "ground_state": {"method": "r²SCAN", "program": "dft", "energy_above_hull_meV_per_atom": 46, "magnetic_order": "none"}, "notes_on_the_results": {"notes": ["At Sr and Rh, a coarser mesh of k-points may change the gradient by up to a quarter, or by 0.04 × 10²¹ V/m² where it is small.", "The remaining notes are on the crystal's structure and ground state.", "Another structure of this formula, one from Alexandria in space group P4/nmm, lies 16 meV per atom below the crystal."]}, "run_times": {"this_property": ["r²SCAN single point with electric field gradients (6 atoms, 2,700 k-points): 12 s on 16 vCPUs (Intel Xeon).", "r²SCAN single point with electric field gradients (6 atoms, 1,600 k-points): 21 s on 4 vCPUs (Intel Xeon).", "Together these used 4.6 vCPU-minutes."]}}